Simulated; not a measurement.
{"formula": "Zn2MoO4(TeO3)", "space_group": "P2_1", "property": "each d shell's own U and V, and the gap and moments with them", "method": {"name": "linear response for U and V in r²SCAN, starting from the crystal as relaxed in r²SCAN", "program": "dft", "settings": {"element": "Mo"}, "run_in": "r²SCAN+U+V", "as_run": ["The DFT code calculated U and V by linear response in r²SCAN, without spin and with no atom moved, and repeated that until they were self-consistent."], "by_quantity": ["band gap: r²SCAN with its own U and V"], "in_general": "U, the repulsion within a d shell, and V, that with the ligands' p shells, come from their occupations' response to shifted levels, self-consistently in r²SCAN, on the ground state's structure and magnetic order. A U belongs to its functional and orbitals, here the 2+ ions'. Gaps missed measured ones by 0.4 eV on average in chlorides, bromides and chalcogenides, and 1 in oxides. MnF₂'s is over 3 eV too narrow. The DFT code calculates the states, their responses and each U and V. Our own scripts take means, gaps and orbitals' shares from its outputs, and the middle of any V that it gives only as a range.", "caveats": ["U and V are calculated, but the orbitals on which they act were chosen here partly for giving gaps nearer to some measured ones, perhaps including this crystal's."]}, "notes": ["The DFT code calculated U and V by linear response in r²SCAN, without spin and with no atom moved, and repeated that until they were self-consistent."], "values": {"mean_U_by_linear_response_in_r²SCAN_in_eV": 3.91, "mean_V_to_the_ligands_by_linear_response_in_r²SCAN_in_eV": 1.3, "band_gap_by_r²SCAN+U+V_in_eV": 4.4, "band_gap_by_r²SCAN+U_with_its_own_U_and_no_V_in_eV": 3.94, "largest_moment_of_an_atom_by_r²SCAN+U+V_in_μB": 0}, "structure": {"cell": {"a": 5.163, "b": 8.43, "c": 7.267, "beta": 99.53}, "sites": [["Zn", "2a", 0.0233, 0, 0.2616], ["Zn", "2a", 0.4476, 0.176, 0.9859], ["Mo", "2a", 0.4227, 0.67, 0.4832], ["Te", "2a", 0.0141, 0.8886, 0.8574], ["O", "2a", 0.1882, 0.346, 0.954], ["O", "2a", 0.2057, 0.6972, 0.8689], ["O", "2a", 0.2212, 0.5204, 0.5522], ["O", "2a", 0.2454, 0.8484, 0.4473], ["O", "2a", 0.2522, 0.9891, 0.0487], ["O", "2a", 0.2872, 0.1935, 0.3453], ["O", "2a", 0.4966, 0.1096, 0.7337]], "relaxed_in": "r²SCAN", "starting_structure": "a measured one from the Crystallography Open Database"}, "notes_on_the_results": {"notes": ["U: Mo 3.91 eV. V: Mo–O 1.22 to 1.25 eV at 1.76 Å and 1.38 eV at 1.79 Å, with 1.33 eV at lengths between.", "Raising the d levels of one Mo atom drives electrons out of its shell at 0.424 per eV with the potential held, and at 0.160 once the other electrons have responded. U is roughly the difference of those two rates' reciprocals.", "Occupations of the natural d orbitals, out of 1: Mo, 3.80 electrons, 0.39 × 3, 0.36 × 2 of each spin.", "Band gap: U and V give 4.40 eV, the same U alone gives 3.94 eV, and plain r²SCAN gives 3.82 eV.", "Within 0.3 eV of the k-mesh's band edges, the valence band is 77% O p, 4% Te p and 19% other orbitals, and the conduction band 35% Mo d, 25% Te p, 24% O p and 17% other orbitals. Here d is counted on the 2+ ions' orbitals, and the other orbitals are all the rest, such as s bands and the other cations' empty shells."]}, "run_times": {"this_calculation": ["r²SCAN+U+V self-consistent Hubbard parameters by DFPT with ground states and bands (22 atoms, 6 k-points, 6-point q-mesh): 24 min on 16 vCPUs (Intel Xeon)."]}}